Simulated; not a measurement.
{"formula": "Ni31Si12", "space_group": "P321", "property": "the elastic constants, and the bulk, shear and Young's moduli, in a hybrid", "method": {"name": "small strains in a hybrid, starting from the crystal as relaxed in HSEsol", "program": "dft", "run_in": "HSEsol", "as_run": ["The DFT code strained the relaxed crystal in HSEsol. Its stresses are corrected for a coarse k-mesh by runs of r²SCAN. r²SCAN has next to no gap there, so a second coarse mesh checks that correction."], "in_general": "The crystal is strained slightly along each independent direction, in the hybrid that relaxed it and its own magnetic order. Each cell's atoms are relaxed on a coarse k-mesh, and r²SCAN's change of stress on a fine one corrects for that, except in a magnetic or correlated insulator, or where a strain nearly closes r²SCAN's gap. The moduli are Hill's means at 0 K. The DFT code relaxes the crystal and each strained cell's atoms, and gives the stresses. Our own scripts combine them and fit the constants.", "caveats": ["Those differ slightly, which adds to the error of any difference between the runs, and can by itself fail a check."]}, "structure": {"cell": {"a": 6.518, "c": 12.086}, "sites": [["Ni", "1a", 0, 0, 0], ["Ni", "2c", 0, 0, 0.4031], ["Ni", "2d", "1/3", "2/3", 0.0628], ["Ni", "2d", "1/3", "2/3", 0.5742], ["Ni", "6g", 0.0388, 0.3592, 0.1939], ["Ni", "6g", 0.0406, 0.7033, 0.6973], ["Ni", "6g", 0.0632, 0.6929, 0.9037], ["Ni", "6g", 0.0819, 0.4139, 0.4053], ["Si", "2c", 0, 0, 0.2083], ["Si", "2d", "1/3", "2/3", 0.2752], ["Si", "2d", "1/3", "2/3", 0.7772], ["Si", "3e", 0.351, 0, 0], ["Si", "3f", 0.6811, 0, 0.5]], "relaxed_in": "HSEsol", "starting_structure": "a measured one from the Crystallography Open Database"}, "values": {"bulk_modulus_in_GPa": 236, "shear_modulus_in_GPa": 74, "Young's_modulus_in_GPa": 200}, "notes_on_the_results": {"notes": ["The DFT code strained the relaxed crystal in HSEsol. Its stresses are corrected for a coarse k-mesh by runs of r²SCAN. r²SCAN has next to no gap there, so a second coarse mesh checks that correction.", "Elastic constants in GPa (atoms relaxed under strains of about 2%, x along a and y in the plane of a and b): C₁₁ = 348, C₁₂ = 196, C₁₃ = 179, C₃₃ = 327, C₄₄ = 68.8, C₁₄ = −3.8.", "A polycrystal, by Hill's mean: bulk modulus 236 GPa, shear modulus 73.7 GPa, Young's modulus 200 GPa, Poisson's ratio 0.36.", "With 18 k-points on the coarse mesh in place of 9, the bulk and shear moduli are 236 and 74.9 GPa, and single strains' stiffnesses move by up to 7%.", "Held at HSEsol's lattice and not its own, and with its atoms relaxed, r²SCAN gives a bulk modulus of 257 GPa and a shear modulus of 83.9 GPa."], "on_the_method": {"caveats": ["With 18 k-points on the coarse mesh in place of 9, the bulk and shear moduli are 236 and 74.9 GPa, and single strains' stiffnesses move by up to 7%."]}}, "run_times": {"this_calculation": ["r²SCAN relaxation in a fixed cell for the elastic constants, 5 runs (43 atoms, 405 k-points, 5 steps): 11 to 68 min each on 16 vCPUs, summing to 2.8 h.", "HSEsol relaxation in a fixed cell for the elastic constants, 2 runs (43 atoms, 9 k-points, 5 steps): 10 to 17 min each on 32 vCPUs (Intel Xeon).", "HSEsol relaxation in a fixed cell for the elastic constants, 2 runs (43 atoms, 9 k-points): 17 min (6 steps) and 19 min (5 steps) on 16 vCPUs.", "r²SCAN single point for the elastic constants, 8 runs (43 atoms): from 47 s (9 k-points) to 75 s (18 k-points) on 4 vCPUs (AMD EPYC), summing to 8.1 min.", "r²SCAN single point for the elastic constants, 4 runs (43 atoms, 405 k-points): 6.7 to 15 min each on 16 vCPUs, summing to 41 min.", "HSEsol single point for the elastic constants, 4 runs (43 atoms, 18 k-points): 3.9 to 8.9 min each on 32 vCPUs, summing to 25 min.", "Together these used 94 vCPU-hours."]}}